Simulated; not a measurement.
{"formula": "Ni6Zn2CN", "space_group": "P4/mmm", "property": "orbital make-up of the electronic states", "method": {"name": "r²SCAN, with Löwdin's projections of the states", "program": "our DFT code", "known_error": "In our tests on 61 crystals, our DFT code and VASP agreed within 0.05 eV on a centre and 1 point on a share nine times in ten, but another choice of orbitals often changes a share by 10 to 60% of itself, and typically moves a centre by 0.1 eV, or by 0.3 for an early metal's d and 0.7 for a metal's p."}, "notes": ["Our DFT code projects the states on free atoms' orbitals, made orthogonal by Löwdin's method, and our own script averages over energy, so counts and shares are approximate.", "A shell's centre is the mean energy of the middle 80% of its filled states, over all its element's atoms, and its marks are the means around their 10% and 90% points. Its count includes its share of the bonds, so a formally empty shell has one too.", "What a shell has below the lowest energy that is counted, as in the 2s bands of N, O and F, is left out, so its count can be short.", "In our tests against measurement (in arXiv:1505.05245 and arXiv:2007.11150), r²SCAN put the d states of Zn and Cd 1.6 to 3.2 eV too high.", "Energies are from the Fermi level, and states are counted down to −12 eV, or −17 for Zn 3d. A shell may have gaps between its marks, so its centre is a mean and needn't be a level. Weight in a distant band can pull a mark far out, and the centre too.", "Densities of states are of both spins, and are converged to about 5%, except beside narrow peaks and in dips. Those at the Fermi level are averaged over about 0.1 eV, so beside a steep edge they take in its tail.", "The rest of the states lies in shells that aren't named, such as most elements' outer s, or in no orbital, as between the atoms. Most metals' empty p shells aren't projected on, so their neighbours' counts and shares take in part of that weight."], "structure": {"cell": {"a": 3.728, "c": 7.458}, "sites": [["Ni", "2e", 0, 0.5, 0.5], ["Ni", "2f", 0, 0.5, 0], ["Ni", "2g", 0, 0, 0.2486], ["Zn", "2h", 0.5, 0.5, 0.2484], ["C", "1a", 0, 0, 0], ["N", "1b", 0, 0, 0.5]], "relaxed_in": "r²SCAN", "starting_structure": "a calculated one, made by putting other elements into a structure from the Materials Project or the Crystallography Open Database and relaxing it with the learned potential PET-OMat"}, "values": {"filled_shells": {"Ni 3d": {"electrons_per_atom": 8.8, "centre_eV": -2.0, "lower_mark_eV": -4.5, "upper_mark_eV": -0.6}, "Zn 3d": {"electrons_per_atom": 10.0, "centre_eV": -7.3, "lower_mark_eV": -7.6, "upper_mark_eV": -6.9}, "C 2p": {"electrons_per_atom": 3.6, "centre_eV": -5.86, "lower_mark_eV": -7.9, "upper_mark_eV": -2.7}, "N 2p": {"electrons_per_atom": 4.4, "centre_eV": -6.79, "lower_mark_eV": -8.4, "upper_mark_eV": -2.7}}, "states_at_the_fermi_level_per_eV_per_atom": 0.55, "mean_states_per_eV_per_atom_in_ranges_from_the_fermi_level": {"−1.5 to 0 eV": 1.37, "−0.3 to 0 eV": 1.22, "0 to 0.3 eV": 0.34, "0 to 1.5 eV": 0.29}, "shares_at_the_fermi_level_percent": {"Ni 3d": 75, "C 2p": 6, "N 2p": 6, "the rest": 13}, "states_at_the_fermi_level_per_eV_per_atom_of_its_element": {"Ni 3d": 0.69, "Zn 3d": 0.003, "C 2p": 0.33, "N 2p": 0.31}}, "ground_state": {"method": "r²SCAN", "program": "our DFT code", "energy_above_hull_meV_per_atom": 50, "magnetic_order": "none"}, "repeats": [{"of": "the analysis of the shells", "report": ["Our own script projected VASP's r²SCAN states of our DFT code's structure on free atoms' orbitals, made orthogonal by Löwdin's method, so counts and shares are approximate.", "Filled states per atom, of the shells that this analysis covers, with their centre, and in brackets their mean energies around the 10% and the 90% mark: Ni 3d, 8.8 electrons at −2.00 eV (−4.49 to −0.64); Zn 3d, 10.0 electrons at −7.32 eV (−7.61 to −6.92); C 2p, 3.6 electrons at −5.88 eV (−7.89 to −2.76); N 2p, 4.4 electrons at −6.81 eV (−8.38 to −2.84).", "Energies are from the Fermi level, and states are counted down to −12 eV, or −17 for Zn 3d. A shell may have gaps between its marks, and a little weight in a distant band can pull either one far out."]}, {"of": "the analysis of the Fermi level", "report": ["Our own script projected VASP's r²SCAN states of our DFT code's structure on free atoms' orbitals, made orthogonal by Löwdin's method, so counts and shares are approximate.", "States at the Fermi level, per eV and per atom of each element: Ni 3d 0.692, Zn 3d 0.003, C 2p 0.326 and N 2p 0.303. So the states there are 75% Ni 3d, 6% C 2p, 5% N 2p and 13% in other orbitals.", "All the states, of both spins, per eV and atom: 0.551 at the Fermi level. Below it they average 1.227 over 0.3 eV and 1.366 over 1.5 eV, and above it 0.337 and 0.288.", "Within 1.5 eV of the Fermi level, and averaged over about 0.1 eV, that density is highest (2.60) at −1.15 eV, and stays above half of that from −1.38 to −0.73 eV. It is lowest (0.17) at +1.25 eV."]}], "notes_on_the_results": {"notes": ["Within 1.5 eV of the Fermi level the density of states, per eV and atom and averaged over about 0.1 eV, is highest (2.60) at −1.10 eV. It stays above half of that from −1.38 to −0.73 eV. Within 1.5 eV of the Fermi level it is lowest (0.17) at +1.25 eV."]}, "run_times": {"this_property": ["Our DFT code, r²SCAN single point with density of states (10 atoms, 500 k-points, 2,916-point k-mesh for the density of states): 19 s on 16 vCPUs (AMD EPYC)."]}}